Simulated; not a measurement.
{"formula": "RhPdZnSn", "space_group": "F-43m", "property": "orbital make-up of the electronic states", "method": {"name": "r²SCAN, with Löwdin's projections of the states", "program": "our DFT code", "known_error": "In our tests on 61 crystals, our DFT code and VASP agreed within 0.05 eV on a centre and 1 point on a share nine times in ten, but another choice of orbitals often changes a share by 10 to 60% of itself, and typically moves a centre by 0.1 eV, or by 0.3 for an early metal's d and 0.7 for a metal's p."}, "notes": ["Our DFT code projects the states on free atoms' orbitals, made orthogonal by Löwdin's method, and our own script averages over energy, so counts and shares are approximate.", "A shell's centre is the mean energy of the middle 80% of its filled states, over all its element's atoms, and its marks are the means around their 10% and 90% points. Its count includes its share of the bonds, so a formally empty shell has one too.", "In our tests against measurement (in arXiv:1505.05245 and arXiv:2007.11150), r²SCAN put the d states of Zn and Cd 1.6 to 3.2 eV too high.", "Energies are from the Fermi level, and states are counted down to −12 eV, or −17 for Zn 3d, Sn 5s and Sn 5p. A shell may have gaps between its marks, so its centre is a mean and needn't be a level. Weight in a distant band can pull a mark far out, and the centre too.", "Densities of states are of both spins, and are converged to about 5%, except beside narrow peaks and in dips. Those at the Fermi level are averaged over about 0.1 eV, so beside a steep edge they take in its tail.", "The rest of the states lies in shells that aren't named, such as most elements' outer s, or in no orbital, as between the atoms. Most metals' empty p shells aren't projected on, so their neighbours' counts and shares take in part of that weight.", "These states are calculated without spin–orbit coupling, which would split Sn 5p."], "values": {"filled_shells": {"Rh 4d": {"electrons_per_atom": 8.7, "centre_eV": -2.57, "lower_mark_eV": -5.0, "upper_mark_eV": -1.0}, "Pd 4d": {"electrons_per_atom": 9.4, "centre_eV": -3.72, "lower_mark_eV": -5.6, "upper_mark_eV": -2.0}, "Zn 3d": {"electrons_per_atom": 10.0, "centre_eV": -7.76, "lower_mark_eV": -7.9, "upper_mark_eV": -7.2}, "Sn 5s": {"electrons_per_atom": 1.3, "centre_eV": -8.86, "lower_mark_eV": -10.3, "upper_mark_eV": -4.2}, "Sn 5p": {"electrons_per_atom": 2.9, "centre_eV": -4.37, "lower_mark_eV": -7.2, "upper_mark_eV": -0.9}}, "states_at_the_fermi_level_per_eV_per_atom": 0.51, "mean_states_per_eV_per_atom_in_ranges_from_the_fermi_level": {"−1.5 to 0 eV": 0.4, "−0.3 to 0 eV": 0.6, "0 to 0.3 eV": 0.46, "0 to 1.5 eV": 0.35}, "shares_at_the_fermi_level_percent": {"Rh 4d": 40, "Sn 5p": 25, "Pd 4d": 15, "Sn 5s": 3, "the rest": 16}, "states_at_the_fermi_level_per_eV_per_atom_of_its_element": {"Rh 4d": 0.82, "Pd 4d": 0.31, "Zn 3d": 0.008, "Sn 5s": 0.065, "Sn 5p": 0.5}}, "structure": {"cell": {"a": 6.274}, "sites": [["Rh", "4a", 0, 0, 0], ["Pd", "4b", 0.5, 0.5, 0.5], ["Zn", "4c", 0.25, 0.25, 0.25], ["Sn", "4d", 0.75, 0.75, 0.75]], "relaxed_in": "r²SCAN", "starting_structure": "a calculated one from the Alexandria database"}, "ground_state": {"method": "r²SCAN", "program": "our DFT code", "energy_above_hull_meV_per_atom": 85, "magnetic_order": "none"}, "notes_on_the_results": {"notes": ["Within 1.5 eV of the Fermi level the density of states, per eV and atom and averaged over about 0.1 eV, is highest (0.66) at −0.25 eV. It stays above half of that from −0.62 to +0.83 eV. Within 1.5 eV of the Fermi level it is lowest (0.19) at −0.85 eV."]}, "run_times": {"this_property": ["Our DFT code, r²SCAN single point with density of states (4 atoms, 10×10×10 k-mesh, 18×18×18 k-mesh for the density of states): 33 s on 4 vCPUs (Intel Xeon)."]}}